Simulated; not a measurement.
{"formula": "La20Cu9O40", "space_group": "P-1", "property": "relaxed structure and formation energy", "method": {"name": "r²SCAN", "program": "dft", "known_error": "On oxides and halides in our tests, it missed measured formation enthalpies by 0.07 eV per atom and volumes by 1% on average. Its competing phases and elements may have used any of our builds. Put on one zero, their energies agreed within 0.13 meV per atom in nine of ten, but about one magnetic run in fifty ended in another state."}, "notes": ["A learned potential took the relaxation's first steps, and DFT finished it. No distortion of lower symmetry was looked for, except any that an order of spins or orbitals brings, so the crystal may be unstable against one.", "The hull is built from a list of measured and predicted phases of these elements, in the same method. Most of those were relaxed by a learned potential and then loosely by DFT, which in a few left the potential's cell as it was.", "In our tests the cohesive energies of 22 transition metals missed by 0.4 eV per atom on average, and a compound carries its elements' errors in proportion.", "A label such as La1 counts that element's sites, in the structure's order.", "The formation energy is relative to double hcp La, fcc Cu and O₂ molecules.", "r²SCAN can choose the wrong magnetic order, or give one to a crystal that really has none."], "caution": "Some of these results are doubtful; see the notes after them.", "structure": {"cell": {"a": 8.925, "b": 10.328, "c": 11.635, "alpha": 99.56, "beta": 109.8, "gamma": 104.05}, "sites": [["La", "2i", 0.0101, 0.3107, 0.9796], ["La", "2i", 0.0162, 0.7989, 0.4879], ["La", "2i", 0.1745, 0.5817, 0.3203], ["La", "2i", 0.1847, 0.0874, 0.8166], ["La", "2i", 0.2031, 0.7002, 0.7703], ["La", "2i", 0.2227, 0.2142, 0.287], ["La", "2i", 0.3769, 0.9837, 0.109], ["La", "2i", 0.381, 0.4907, 0.6167], ["La", "2i", 0.4064, 0.1106, 0.5798], ["La", "2i", 0.4218, 0.6125, 0.0893], ["Cu", "1a", 0, 0, 0], ["Cu", "2i", 0.202, 0.8998, 0.301], ["Cu", "2i", 0.1999, 0.3998, 0.8003], ["Cu", "2i", 0.4, 0.2979, 0.0988], ["Cu", "2i", 0.4017, 0.8032, 0.601], ["O", "2i", 0.0015, 0.2426, 0.7424], ["O", "2i", 0.0615, 0.5374, 0.8938], ["O", "2i", 0.0929, 0.3478, 0.3746], ["O", "2i", 0.0968, 0.9549, 0.1544], ["O", "2i", 0.1079, 0.4453, 0.65], ["O", "2i", 0.1196, 0.0649, 0.4238], ["O", "2i", 0.1347, 0.8591, 0.9029], ["O", "2i", 0.1943, 0.1563, 0.0548], ["O", "2i", 0.2144, 0.6535, 0.5506], ["O", "2i", 0.2601, 0.9413, 0.6892], ["O", "2i", 0.289, 0.7497, 0.171], ["O", "2i", 0.2931, 0.3566, 0.9541], ["O", "2i", 0.3069, 0.8424, 0.4465], ["O", "2i", 0.3162, 0.4563, 0.228], ["O", "2i", 0.3349, 0.2612, 0.7068], ["O", "2i", 0.3965, 0.5586, 0.8564], ["O", "2i", 0.4086, 0.043, 0.3452], ["O", "2i", 0.4625, 0.3392, 0.4938], ["O", "2i", 0.4779, 0.1412, 0.971], ["O", "2i", 0.4938, 0.7593, 0.7538]], "relaxed_in": "r²SCAN", "before_relaxation": {"source": "a calculated one from the Materials Project", "space_group": "P-1", "cell": {"a": 8.944, "b": 10.366, "c": 11.687, "alpha": 100.01, "beta": 109.68, "gamma": 103.71}, "sites": [["La", "2i", 0.01, 0.3102, 0.9801], ["La", "2i", 0.02, 0.8039, 0.4885], ["La", "2i", 0.1736, 0.5823, 0.3188], ["La", "2i", 0.1882, 0.0888, 0.8187], ["La", "2i", 0.2034, 0.7027, 0.7709], ["La", "2i", 0.2233, 0.2139, 0.2873], ["La", "2i", 0.3778, 0.9857, 0.1112], ["La", "2i", 0.3799, 0.4902, 0.6165], ["La", "2i", 0.4085, 0.1102, 0.5797], ["La", "2i", 0.4206, 0.6137, 0.089], ["Cu", "1a", 0, 0, 0], ["Cu", "2i", 0.2005, 0.9001, 0.301], ["Cu", "2i", 0.2007, 0.3998, 0.8002], ["Cu", "2i", 0.4005, 0.3006, 0.1002], ["Cu", "2i", 0.4009, 0.8005, 0.5999], ["O", "2i", 0.0047, 0.2451, 0.7451], ["O", "2i", 0.0661, 0.5404, 0.8966], ["O", "2i", 0.09, 0.3431, 0.3728], ["O", "2i", 0.0955, 0.956, 0.1544], ["O", "2i", 0.1074, 0.4436, 0.6502], ["O", "2i", 0.1141, 0.0568, 0.4254], ["O", "2i", 0.1342, 0.8597, 0.9045], ["O", "2i", 0.1956, 0.1559, 0.0546], ["O", "2i", 0.2109, 0.6494, 0.5484], ["O", "2i", 0.2659, 0.9411, 0.6957], ["O", "2i", 0.2882, 0.7475, 0.1742], ["O", "2i", 0.2946, 0.3565, 0.953], ["O", "2i", 0.3047, 0.8429, 0.4463], ["O", "2i", 0.3118, 0.4547, 0.2251], ["O", "2i", 0.3353, 0.2588, 0.7058], ["O", "2i", 0.3949, 0.5556, 0.8544], ["O", "2i", 0.4072, 0.0448, 0.346], ["O", "2i", 0.4633, 0.34, 0.4958], ["O", "2i", 0.4854, 0.1448, 0.9733], ["O", "2i", 0.4941, 0.7563, 0.7536]]}}, "values": {"formation_energy_eV_per_atom": -2.872, "energy_above_hull_meV_per_atom": 33, "cohesive_energy_eV_per_atom": 6.17, "band_gap_eV": 0.28, "density_g_per_cm3": 7.03, "volume_Å3_per_atom": 13.65, "magnetic_order": "antiferromagnetic", "kind_of_order_is_decided_in_this_method": true, "net_moment_μB_per_formula_unit": 0.0, "dimensions_of_bonding": 3, "is_polar": false, "nearest_neighbours_Å": {"Cu–O": 1.82, "La–O": 2.31}, "neighbours": {"La1, La2, La3, La4, La6, La8, La9 and La10": "9 O at 2.31 to 3.06 Å", "La5": "9 O (8 at 2.39 to 2.80 and 1 at 3.19 Å) and 2 Cu at 3.17 and 3.21 Å", "La7": "9 O (8 at 2.33 to 2.71 and 1 at 3.10 Å)", "Cu1, Cu2, Cu3 and Cu4": "6 O (4 at 1.85 to 1.92 and 2 at 2.40 to 2.46 Å)", "Cu5": "6 O (4 at 1.82 to 1.87 and 2 at 2.44 to 2.47 Å)", "O1, O4, O8, O12, O13, O16, O17 and O20": "2 Cu at 1.85 to 1.92 Å (172 to 175° apart) and 4 La at 2.58 to 2.74 Å", "O2, O7, O10, O11 and O18": "5 La at 2.31 to 3.10 Å and 1 Cu at 2.43 to 2.47 Å", "O3": "5 La at 2.32 to 2.93 Å", "O5 and O9": "1 Cu at 1.82 to 1.85 Å and 4 La at 2.50 to 2.61 Å", "O6": "5 La (3 at 2.39 to 2.62 and 2 at 2.98 to 3.00 Å) and 1 Cu at 2.45 Å", "O14 and O19": "5 La (4 at 2.33 to 2.77 and 1 at 3.05 to 3.19 Å) and 1 Cu at 2.40 to 2.46 Å", "O15": "5 La at 2.32 to 3.02 Å and 1 Cu at 2.43 Å"}, "shortest_distances_of_other_pairs_Å": {"La–La": 3.56, "Cu–Cu": 3.75}, "lowest_mixture_of_other_formulas": [{"formula": "La2CuO4", "space_group": "I4/mmm", "share_of_atoms": 0.507, "formation_energy_eV_per_atom": -2.874, "structure_is_from": "the Materials Project"}, {"formula": "La4CuO7", "space_group": "C2/m", "share_of_atoms": 0.348, "formation_energy_eV_per_atom": -3.217, "structure_is_from": "Alexandria"}, {"formula": "LaCuO3", "space_group": "R-3c", "share_of_atoms": 0.145, "formation_energy_eV_per_atom": -2.266, "structure_is_from": "the Materials Project"}], "energy_above_that_mixture_meV_per_atom": 33}, "notes_on_the_results": {"notes": ["Through its 9 O, each La shares faces with 5 La and 3 to 4 Cu, edges with 4 La, and corners with 8 La and 0 to 1 Cu. Through their 6 O, Cu1, Cu2 and Cu4 each share faces with 8 La, and corners with 2 La and 4 Cu (Cu–O–Cu 172 to 175°). Through their 6 O, Cu3 and Cu5 each share faces with 8 La, and corners with 2 La and 3 Cu (Cu–O–Cu 172 to 173°).", "No other structure of this formula was found to lie lower.", "Whether the band gap is direct is left open, since the calculated cell, of 138 atoms, is nearly 20 copies of a smaller one, whose bands it folds together.", "Without a U, the gap in r²SCAN of a compound with moments on an open d shell can be several times too narrow."]}, "run_times": {"relaxation_and_ground_state": ["The learned potential PET-MAD, first guess at the structure, which DFT may not use (69 atoms): 24 s on 4 vCPUs (AMD EPYC).", "r²SCAN single point, 55 runs: from 33 s (69 atoms, 36 k-points, light settings) to 9.7 min (138 atoms, 24 k-points, spin-polarised, light settings) on 16 vCPUs (AMD EPYC), summing to 2.6 h.", "r²SCAN relaxation, 2 runs (spin-polarised): 3.9 min (69 atoms, 48 k-points, 6 steps) and 3.9 min (138 atoms, 12 k-points, 7 steps) on 16 vCPUs (AMD EPYC).", "r²SCAN single point, 3 runs (138 atoms, 20 k-points, spin-polarised, light settings): 15 to 27 min each on 16 vCPUs (AMD EPYC), summing to 67 min.", "r²SCAN single point, 3 runs (138 atoms, spin-polarised, light settings): from 26 min to 91 min (both of those: 20 k-points) on 32 vCPUs (Intel Xeon), summing to 2.6 h.", "r²SCAN single point, with its SCF unconverged, 2 runs (138 atoms, 20 k-points, spin-polarised, light settings): 33 to 73 min each on 16 vCPUs (AMD EPYC).", "r²SCAN single point with band energies, 4 runs (138 atoms, 48 k-points, spin-polarised): from 11 min (bands at 30 k-points) to 16 min (bands at 48 k-points) on 16 vCPUs (AMD EPYC), summing to 57 min.", "Together these used 189 vCPU-hours."]}}